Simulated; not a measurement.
{"formula": "AgMn(SO4)2", "space_group": "C2/m", "property": "Bader charges", "method": {"name": "r²SCAN+U (U = 1.7 eV on Mn), with Bader's analysis of the density", "program": "our DFT code", "known_error": "In our tests on over 100 crystals, our DFT code's and VASP's mean charges of an element differed by 0.01 e in the median, and by about 0.3 e at most, in perchlorates, where our DFT code's match a calculation with all the electrons."}, "notes": ["A Bader charge is not an oxidation state: in a salt it's usually smaller, and in an alloy it also counts how the atoms share the space.", "Our own script averages the atoms' charges, and gives any maximum of the density on a bond between two like atoms of a non-metal or metalloid to those atoms.", "The remaining notes are on the crystal's structure and ground state.", "In our tests on oxides, the gap in r²SCAN with a U missed measured ones by 0.5 eV on average, and was about as often too wide as too narrow.", "r²SCAN+U can choose the wrong magnetic order, or give one to a crystal that really has none."], "structure": {"cell": {"a": 7.856, "b": 5.299, "c": 7.243, "beta": 93.5}, "sites": [["Ag", "2a", 0, 0, 0], ["Mn", "2c", 0, 0, 0.5], ["S", "4i", 0.3628, 0, 0.7221], ["O", "4i", 0.2381, 0, 0.5562], ["O", "4i", 0.2833, 0, 0.8966], ["O", "8j", 0.029, 0.2715, 0.2945]], "relaxed_in": "r²SCAN+U (U = 1.7 eV on Mn)", "starting_structure": "a calculated one, made by putting other elements into a structure from the Materials Project or the Crystallography Open Database and relaxing it with the learned potential PET-OMat"}, "values": {"mean_charges_e": {"Ag": 0.84, "Mn": 1.96, "S": 4.08, "O": -1.37}, "mean_basin_volumes_Å3": {"Ag": 19.1, "Mn": 7.9, "S": 3.5, "O": 14.4}}, "ground_state": {"method": "r²SCAN+U", "program": "our DFT code", "energy_above_hull_meV_per_atom": 0, "magnetic_order": "antiferromagnetic"}, "run_times": {"this_property": ["Our DFT code, r²SCAN+U single point with Bader charges (24 atoms, 144 k-points, spin-polarised): 41 s on 16 vCPUs (AMD EPYC)."]}}